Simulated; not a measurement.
{"formula": "CaMo2O5(SeO3)2", "space_group": "P-1", "property": "refractive index and optical absorption", "method": {"name": "r²SCAN+rVV10 by independent particles, moved to HSE06's gap, without excitons, local fields, phonons or spin–orbit coupling", "program": "dft", "known_error": "In our tests on 54 crystals with direct gaps over 1.2 eV, it missed the refractive index measured below the gap by 3% on average, while Abbe numbers were about a quarter too high, and absorption near the edge was often only half the measured."}, "notes": ["Local fields would lower the index and the absorption most for light polarised perpendicular to its layers. In our tests on four layered semiconductors, that index less the one within the layers was 0.2 to 0.6 too high, so a large birefringence may be half the real one, and a small one many times too small or of the wrong sign.", "The onsets share the error of HSE06's gap. In our tests on 25 oxides of early transition metals to which it gave 2 to 4 eV, HSE06 missed the measured gap, mostly an edge of absorption, by 0.4 eV on average, and was usually too wide.", "Coordinates of k are in the reciprocal axes of the conventional cell.", "The remaining notes are on the crystal's structure and ground state.", "The gap in r²SCAN+rVV10 is typically 20 to 30% too narrow, by our tests."], "values": {"refractive_index_at_long_wavelengths": 2.08, "electronic_permittivity": 4.34, "refractive_index_at_589_nm": 2.16, "refractive_index_at_589_nm_by_polarisation": {"perpendicular to the ac plane": 2.03, "at 8° from c": 2.2, "at 14° from a": 2.24}, "birefringence_at_long_wavelengths": 0.175, "birefringence_at_589_nm": 0.212, "abbe_number": 19, "onset_of_direct_absorption_at_1_per_μm_eV": 3.83, "onset_above_band_gap_eV": 0.14, "onset_of_direct_absorption_at_10_per_μm_eV": 4.24, "direct_absorption_at_589_nm_per_μm": 0, "efficiency_of_an_ideal_solar_cell_0.5_μm_thick_by_direct_absorption_percent": 0.2}, "structure": {"cell": {"a": 7.937, "b": 7.759, "c": 8.572, "alpha": 66.21, "beta": 84.49, "gamma": 67.46}, "sites": [["Ca", "2i", 0.2282, 0.066, 0.4782], ["Mo", "2i", 0.03, 0.7799, 0.942], ["Mo", "2i", 0.3732, 0.2267, 0.7957], ["Se", "2i", 0.2248, 0.7348, 0.3265], ["Se", "2i", 0.4519, 0.7434, 0.847], ["O", "2i", 0.0485, 0.2547, 0.218], ["O", "2i", 0.0942, 0.8267, 0.4592], ["O", "2i", 0.0985, 0.894, 0.1304], ["O", "2i", 0.1697, 0.2328, 0.9233], ["O", "2i", 0.1985, 0.5547, 0.0613], ["O", "2i", 0.2175, 0.8784, 0.7916], ["O", "2i", 0.2684, 0.2691, 0.6098], ["O", "2i", 0.3721, 0.8607, 0.2994], ["O", "2i", 0.3919, 0.45, 0.7667], ["O", "2i", 0.4772, 0.9003, 0.9352], ["O", "2i", 0.4815, 0.1656, 0.3484]], "relaxed_in": "r²SCAN+rVV10", "starting_structure": "a guess, made by putting other elements into another crystal's structure, and relaxing or resizing it with learned potentials"}, "ground_state": {"method": "r²SCAN+rVV10", "program": "dft", "energy_above_hull_meV_per_atom": 2, "magnetic_order": "none"}, "notes_on_the_results": {"notes": ["Every transition is moved up by 0.94 eV, which makes the least direct gap 3.76 eV, as in HSE06. The band gap in HSE06 is 3.69 eV, and without phonons nothing is absorbed between the two.", "The transition across r²SCAN+rVV10's least direct gap, at a point near k = (−0.34, 0.21, 0.1), is weak: its Kane energy 2|p|²/m is 0.02 eV, as a mean over polarisations. The first transition at that point whose mean Kane energy is 1 eV or more lies 1.22 eV higher.", "Some polarisation reaches 1 per μm at 3.79 eV, and at 4.03 eV all of them do, a spread of 0.24 eV. The first polarisation lies at 29° from a and the last at 61° from b, 82° apart.", "Up to 11 eV, the mean ε₂, smoothed by 0.1 eV, has peaks of 5.4 at 4.9 eV and 4.9 at 8.2 eV."]}, "run_times": {"this_property": ["HSE06 single point with band energies (32 atoms, 3×3×3 k-mesh, bands at 9 k-points): 32 s on 32 vCPUs (AMD EPYC).", "r²SCAN+rVV10 single point with independent-particle optics (32 atoms, 48 k-points, 262 bands, k·p interpolation between the k-points): 60 s on 16 vCPUs (AMD EPYC).", "r²SCAN+rVV10 single point with independent-particle optics (32 atoms, 48 k-points, 1 k-point for the optics, 80 empty bands): 41 s on 16 vCPUs (AMD EPYC).", "Together these used 44 vCPU-minutes."]}}